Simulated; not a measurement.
{"formula": "Mg3Nb2O8", "space_group": "C2/m", "property": "phonon spectrum", "method": {"name": "harmonic phonons by finite displacements in r²SCAN", "program": "The DFT code for the forces and phonopy 4.13 for the interpolation, with our own scripts for the force constants and sums", "known_error": "In our tests of r²SCAN on insulators without moments, the highest optical frequency at Γ, without any longitudinal shift, was typically 1.3% from the measured one (91 crystals) and the entropy at 298 K 1.2% (62), with nine in ten within about 6 and 4%, but one soft polar mode was 30% too low."}, "notes": ["The force constants are from frozen waves at 6 distinct wavevectors, on a superlattice that is at least 10 Å across.", "The LO–TO splitting is from Born charges and ε∞ found by perturbation theory with r²SCAN.", "The optical frequencies at Γ are without the shift of the longitudinal modes.", "The sums over the modes are given whether or not the crystal survives to each temperature, and leave out anharmonicity and thermal expansion.", "An instability between the calculated wavevectors could be missed, as could a weak one to a uniform strain.", "The Debye temperature is that of a Debye spectrum with the same mean frequency, and can lie far from the usual one, which rests on the sound waves.", "The dispersion's lines are in the reciprocal axes of the conventional cell, and run from Γ up to the wave that doubles the primitive cell. A point with * is interpolated, which is least sure for the lowest branches, and can make a real mode imaginary. At ζ = 0 the longitudinal modes have their shift for that direction.", "Wavevectors q are in the reciprocal axes of the conventional cell.", "The remaining notes are on the crystal's structure and ground state.", "In a wide-gap oxide of Ti, V, Nb, Ta, Mo or W, the gap in r²SCAN is typically 0 to 15% below the measured edge of absorption, by our tests."], "structure": {"cell": {"a": 10.475, "b": 6.077, "c": 5.173, "beta": 111.57}, "sites": [["Mg", "2a", 0, 0, 0], ["Mg", "4h", 0, 0.2569, 0.5], ["Nb", "4i", 0.3113, 0, 0.8488], ["O", "4i", 0.1157, 0, 0.7447], ["O", "4i", 0.3834, 0, 0.2315], ["O", "8j", 0.1182, 0.2521, 0.2545]], "relaxed_in": "r²SCAN", "starting_structure": "a calculated one from the Alexandria database"}, "values": {"has_imaginary_modes": false, "highest_frequency_cm-1": 886, "optical_frequencies_at_gamma_cm-1": [125, 139, 188, 206, 206, 222, 228, 249, 264, 277, 283, 296, 302, 315, 338, 351, 368, 368, 372, 385, 386, 392, 411, 423, 440, 446, 457, 462, 642, 675, 722, 727, 740, 757, 848, 853], "highest_longitudinal_frequency_at_gamma_cm-1": 881, "frequencies_at_zone_boundary_cm-1": {"q = (1, 0, 0)": [69, 82, 132, 137, 162, 208, 222, 224, 225, 233, 250, 250, 275, 285, 295, 314, 317, 333, 336, 377, 377, 378, 396, 403, 406, 411, 422, 422, 430, 453, 492, 658, 712, 739, 749, 759, 780, 854, 886], "q = (1, 0, 1/2)": [91, 125, 132, 148, 167, 180, 181, 195, 195, 243, 254, 264, 297, 302, 308, 314, 319, 331, 340, 357, 362, 367, 382, 385, 397, 409, 416, 432, 443, 443, 450, 686, 709, 730, 737, 796, 824, 840, 867], "q = (0, 0, 1/2)": [97, 123, 124, 142, 148, 154, 180, 198, 204, 230, 231, 257, 265, 283, 290, 297, 312, 331, 335, 352, 372, 375, 382, 392, 396, 406, 435, 457, 461, 479, 542, 635, 681, 721, 727, 743, 835, 862, 865], "q = (1/2, 1/2, 0)": [101, 108, 125, 136, 160, 162, 179, 219, 221, 250, 270, 272, 281, 290, 317, 326, 330, 332, 346, 354, 359, 388, 392, 394, 405, 409, 410, 423, 424, 450, 488, 670, 678, 709, 738, 783, 828, 852, 873], "q = (1/2, 1/2, 1/2)": [113, 124, 135, 141, 163, 171, 197, 209, 229, 233, 242, 272, 275, 298, 300, 314, 326, 343, 343, 352, 357, 367, 370, 390, 403, 413, 425, 431, 432, 434, 487, 637, 685, 729, 788, 799, 816, 849, 852]}, "dispersion_cm-1": {"(ζ, 0, 0)": {"ζ = 0": [0, 0, 0, 125, 139, 188, 205, 207, 222, 237, 249, 264, 277, 283, 296, 302, 317, 338, 351, 367, 372, 384, 386, 391, 411, 423, 440, 442, 457, 462, 462, 675, 718, 727, 740, 757, 787, 853, 879], "ζ = 1/2*": [56, 56, 123, 132, 136, 175, 204, 220, 223, 240, 250, 263, 280, 288, 296, 307, 317, 331, 352, 369, 379, 382, 390, 392, 396, 415, 431, 433, 446, 459, 482, 668, 718, 724, 751, 756, 784, 852, 884], "ζ = 1": [69, 82, 132, 137, 162, 208, 222, 224, 225, 233, 250, 250, 275, 285, 295, 314, 317, 333, 336, 377, 377, 378, 396, 403, 406, 411, 422, 422, 430, 453, 492, 658, 712, 739, 749, 759, 780, 854, 886]}, "(0, ζ, 0)": {"ζ = 0": [0, 0, 0, 125, 139, 188, 205, 206, 222, 228, 249, 264, 283, 284, 296, 311, 315, 338, 351, 367, 368, 372, 385, 391, 411, 419, 423, 446, 457, 462, 496, 642, 675, 722, 727, 757, 848, 853, 870], "ζ = 1/2*": [75, 116, 132, 137, 155, 171, 192, 210, 227, 246, 257, 267, 289, 289, 319, 320, 326, 334, 340, 350, 364, 390, 392, 400, 401, 408, 416, 423, 441, 451, 480, 646, 697, 710, 750, 767, 833, 846, 876], "ζ = 1": [69, 82, 132, 137, 162, 208, 222, 224, 225, 233, 250, 250, 275, 285, 295, 314, 317, 333, 336, 377, 377, 378, 396, 403, 406, 411, 422, 422, 430, 453, 492, 658, 712, 739, 749, 759, 780, 854, 886]}, "(0, 0, ζ)": {"ζ = 0": [0, 0, 0, 125, 139, 188, 205, 210, 222, 229, 249, 269, 277, 283, 296, 302, 323, 338, 351, 367, 372, 374, 386, 391, 402, 423, 440, 440, 457, 462, 486, 642, 675, 727, 740, 757, 844, 853, 860], "ζ = 1/4*": [60, 61, 102, 133, 144, 172, 203, 208, 208, 232, 245, 254, 258, 266, 295, 315, 332, 332, 350, 360, 366, 367, 381, 390, 413, 418, 438, 441, 447, 471, 524, 639, 678, 723, 741, 742, 838, 859, 864], "ζ = 1/2": [97, 123, 124, 142, 148, 154, 180, 198, 204, 230, 231, 257, 265, 283, 290, 297, 312, 331, 335, 352, 372, 375, 382, 392, 396, 406, 435, 457, 461, 479, 542, 635, 681, 721, 727, 743, 835, 862, 865]}}, "density_of_states": {"bin_width_cm-1": 50, "percent_of_modes": [0, 3, 8, 6, 10, 10, 12, 14, 12, 5, 0, 0, 1, 3, 5, 4, 4, 4]}, "mean_frequency_cm-1": 395, "mean_frequency_by_element_cm-1": {"Mg": 320, "Nb": 273, "O": 453}, "debye_temperature_of_the_mean_frequency_K": 758, "widest_gap_cm-1": 93, "branch_groups": [{"branches": 31, "range_cm-1": [0, 542], "kinetic_energy_percent": {"O": 56, "Mg": 29, "Nb": 16}}, {"branches": 8, "range_cm-1": [635, 886], "kinetic_energy_percent": {"O": 85, "Nb": 14}}], "zero_point_energy_meV_per_atom": 73.4, "vibrational_free_energy_meV_per_atom": {"50 K": 73, "100 K": 72, "200 K": 65, "298 K": 52, "600 K": -26, "1000 K": -183}, "vibrational_entropy_J_per_K_mol_atoms": {"50 K": 0.7, "100 K": 3.2, "200 K": 10.3, "298 K": 16.8, "600 K": 31.4, "1000 K": 43.4}, "isochoric_heat_capacity_J_per_K_mol_atoms": {"50 K": 1.7, "100 K": 6.4, "200 K": 14.2, "298 K": 18.3, "600 K": 22.8, "1000 K": 24.1}, "isochoric_specific_heat_at_298_K_J_per_g_K": 0.616, "mean_on_site_force_constant_N_per_m": {"Mg": 162, "Nb": 716, "O": 239}, "rms_displacement_along_one_axis_at_298_K_Å": {"Mg": 0.075, "Nb": 0.065, "O": 0.081}, "rms_displacement_along_one_axis_at_0_K_Å": {"Mg": 0.05, "Nb": 0.033, "O": 0.056}, "rms_displacement_by_axis_at_298_K_Å": {"Mg": {"a": 0.079, "b": 0.072, "c": 0.072}, "Nb": {"a": 0.057, "b": 0.066, "c": 0.07}, "O": {"a": 0.081, "b": 0.08, "c": 0.081}}}, "ground_state": {"method": "r²SCAN", "program": "dft", "energy_above_hull_meV_per_atom": 47, "magnetic_order": "none"}, "notes_on_the_results": {"notes": ["The zone's boundary is listed only where a wave doubles the cell. The softest mode there has 53% of its kinetic energy on Nb, 30% on O and 17% on Mg, and moves the atoms mostly along c. O moves furthest."]}, "run_times": {"this_property": ["r²SCAN single point, 106 runs: from 12 s (13 atoms, 64 k-points) to 39 s (26 atoms, 32 k-points) on 4 vCPUs (AMD EPYC), summing to 49 min.", "r²SCAN DFPT permittivity and Born charges with their ground state (13 atoms, 64 k-points, further k-points of its own for the field's response): 7 s on 16 vCPUs (Intel Xeon).", "phonopy, phonon spectrum and thermal properties from given force constants (13 atoms): 10 s on 4 vCPUs (Intel Xeon).", "phonopy, phonon density of states from given force constants (13 atoms): 4 s on 4 vCPUs (Intel Xeon).", "phonopy, phonon dispersion from given force constants (13 atoms): 1 s on 4 vCPUs (Intel Xeon).", "Together these used 3.3 vCPU-hours."]}}